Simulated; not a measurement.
{"formula": "SrHfSi3O9", "space_group": "P-6c2", "property": "point defect", "of": {"defect": "Hf on Si's site"}, "method": {"name": "HSE06 supercell at one k-point, with the atoms held where r²SCAN left them after a search in PBEsol, and corrected for its size", "program": "VASP 6.6.1, with our DFT code for the band gap and the permittivities, and pydefect 0.10.1 for the correction", "known_error": "This sort of defect wasn't checked systematically, but donors' levels deeper than 0.1 eV were 0.3 eV from measured ones on average, and anion vacancies' 0.5 eV; it binds localised holes less deeply than our study in r²SCAN, by up to 2 eV in the widest gaps."}, "notes": ["An electron that might trap itself beside it wasn't sought.", "The remaining notes are on the crystal's structure and ground state.", "The gap in r²SCAN is typically 20 to 30% too narrow, by our tests."], "caution": "Some of these results are doubtful; see the notes after them.", "structure": {"cell": {"a": 6.622, "c": 10.036}, "sites": [["Sr", "2a", 0, 0, 0], ["Hf", "2c", "1/3", "2/3", 0], ["Si", "6k", 0.4333, 0.052, 0.25], ["O", "6k", 0.419, 0.2912, 0.25], ["O", "12l", 0.0877, 0.394, 0.1157]], "relaxed_in": "r²SCAN", "starting_structure": "a guess, made by putting other elements into another crystal's structure, and relaxing or resizing it with learned potentials"}, "values": {"stable_charges": null, "transition_levels": null}, "ground_state": {"method": "r²SCAN", "program": "our DFT code", "energy_above_hull_meV_per_atom": 2, "magnetic_order": "none"}, "notes_on_the_results": {"notes": ["Charges from +2 to −2 were calculated, in a supercell of 84 atoms whose images lie 10.0 Å apart. There, at one mean-value k-point, away from Γ, VASP relaxed 20 defect structures with PBEsol, and then, with r²SCAN, the best at each charge that the defect held. A relaxation stops, often at its first step in the second functional, once it is predicted to gain under 4 meV more in the first or 8 meV in the second, and that gain is counted. One that runs out of steps may have up to 50 meV left. The size correction (after Kumagai and Oba) uses a static permittivity of 8.3.", "VASP then ran HSE06 on four of the defect's structures and on the perfect cell, with the atoms held. Those are the states that were stable in r²SCAN or might become so, with any other spin that lay lowest in PBEsol but that neither of the two could hold, and the hybrid hasn't tested any other charge. The valence-band top is the perfect cell's highest level, moved by r²SCAN's step from its k-point to the true top, and the gap of 6.5 eV is HSE06's by our DFT code. These values leave out spin–orbit coupling, which hardly changes the ground state's gap.", "Its levels in HSE06 aren't settled, since the study in r²SCAN, with self-interaction taken out, traps a hole on it, and the hybrid binds it less than that study does, and by under 0.6 eV if at all, on a structure from that study.", "Counting from the valence-band top, the study from r²SCAN's energies, in the same gap, has (+1/0) at 1.00 eV; (0/−1) at 6.19 eV; (−1/−2) at 6.20 eV. That study's energy at a charge of +1 isn't plain r²SCAN's, whose self-interaction tends to spread a carrier. The trapped hole's energy is taken from its orbital, as calculated in the same structure without that carrier.", "These further numbers aren't settled. By HSE06's own states, at +1, 0, −1 and −2, (+1/0) lies 0.21 eV above the valence-band top, and (0/−2) lies 0.29 eV below the conduction-band bottom."]}, "run_times": {"this_property": ["Our DFT code, r²SCAN single point (28 atoms, 48 k-points): 16 s on 4 vCPUs (Intel Xeon).", "Our DFT code, HSE06 single point with band energies (28 atoms, 18 k-points, bands at 1 k-point): 89 s on 16 vCPUs (Intel Xeon).", "Our DFT code, r²SCAN single point with band energies (28 atoms, 75 k-points, bands at 4 k-points): 23 s on 4 vCPUs (Intel Xeon).", "Our DFT code, r²SCAN DFPT Γ-point phonons, permittivity and Born charges with their ground state (28 atoms, 48 k-points, further k-points of its own for the field's response): 80 s on 16 vCPUs (AMD EPYC).", "pydefect, finite-size charge corrections, 28 runs: 2 to 5 s each on 4 vCPUs, summing to 81 s.", "Its runs, timed or not, include those on the perfect crystal, and the semilocal search for the defect's structures."]}}